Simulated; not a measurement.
{"material": "amorphous Si₆₀Al₂₁Ca₁₉ oxide", "family": "silicate glasses and oxynitrides", "design": {"base": "Si", "second": "Al", "second_percent": 21, "third": "Ca", "third_percent": 19, "fourth": null, "fourth_percent": 0, "nitrogen": 0}, "nominal_atomic_percent": {"Al": 7.76, "Ca": 7.02, "O": 63.03, "Si": 22.18}, "method": "The learned potential PET-MAD-S 1.6 cooled 6 melts of about 101 atoms (starting temperature 3900 to 4300 K) at 86 to 96 K/ps, with its pressure corrected to DFT's, to 45% of their starting temperature, and then to 300 K in a few ps. r²SCAN+rVV10 then relaxed each glass's atoms and volume at 0 K. Springs kept the hot anions from pairing. So fast a quench leaves more disorder than a real glass has, and the composition may really crystallise or unmix. VASP then calculated the cells in r²SCAN+rVV10 at one k-point, without spin. A cell counts as relaxed if no force is over 0.15 eV/Å. A learned potential proposes how the ions follow a strain or a field, and directions in which it slides are pinned. That can leave one cell's modulus a fifth too high. The moduli are Voigt's averages, an upper bound. Neighbours are counted within 1.32 times the cation's usual distance to its three nearest anions, and their means are over the cations. The mean bond length averages each kind of bond's median. The formation energy is from the elements' crystals and molecules, whose runs had their own cutoff and k-meshes, with no correction. The electrons' responses are plain r²SCAN's. The spectrum is of independent electrons on a finer mesh, with the empty bands raised by HSE06's shift. Tauc's line is fitted where α is 30,000 to 200,000 per cm, and no gap is given where it ends well below the cells' lowest transitions. The index is at 633 nm, from ε∞ in a finite field, with that spectrum's dispersion.", "check_against_measurements": {"summary": "Against measurements on dense films and bulk glasses of oxides and oxynitrides, this method's mean error, and its root-mean-square error in a change, were: density 1% low and 5% (45 cases); Young's modulus 18% low and 21% (29 cases); index 1% high and 3% (34 cases); dielectric constant κ 3% low and 37% (76 cases); Tauc gap 13% low and 23% (31 cases, and 1 with no value). Over amorphous materials of all sorts, they were 1% high and 2% for 50 bond lengths, and 1% high and 13% for 53 coordination numbers. No formation energy or thermal conductivity was compared.", "properties": {"density": {"bar": "met", "least_change_taken_as_resolved": "12%"}, "Young's modulus": {"bar": "missed, with an error in a change of 21% (23% among films), against a bar of 11% and 64% for predicting no change", "least_change_taken_as_resolved": "26%"}, "refractive index": {"bar": "missed, with an error in a change of 4.1% among films, against a bar of 3.5% and 19% for predicting no change", "least_change_taken_as_resolved": "7%"}, "dielectric constant κ": {"bar": "missed, with an error in a change of 37% (45% among films), against a bar of 15% and 90% for predicting no change", "least_change_taken_as_resolved": "57%"}, "Tauc gap": {"bar": "missed, with an error in a change of 23%, against a bar of 9% and 39% for predicting no change", "least_change_taken_as_resolved": "26%"}, "mean bond length": {"bar": "missed, with an error in a change of 2.7% among films, against a bar of 2% and 22% for predicting no change", "least_change_taken_as_resolved": "4%"}, "mean coordination number": {"bar": "missed, with an error in a change of 13% (15% among films), against a bar of 10% and 69% for predicting no change", "least_change_taken_as_resolved": "17%"}}}, "density_g_per_cm3": {"mean": 2.618, "standard_error": 0.022, "cells": 6}, "youngs_modulus_gpa": {"mean": 82.389, "standard_error": 2.466, "cells": 6}, "refractive_index": {"mean": 1.563, "standard_error": 0.003, "cells": 4}, "static_dielectric_constant": {"mean": 6.249, "standard_error": 0.182, "cells": 4}, "tauc_gap_ev": {"mean": 6.671, "standard_error": 0.122, "cells": 4}, "mean_coordination": {"mean": 4.482, "standard_error": 0.021, "cells": 6}, "mean_bond_length_angstrom": {"mean": 1.868, "standard_error": 0.006, "cells": 6}, "formation_energy_ev_per_atom": {"mean": -3.099, "standard_error": 0.006, "cells": 6}, "reuss_lower_bound_on_youngs_modulus_gpa": 74.958, "neighbours": {"Al": {"O": {"number": 4.188, "median_distance_angstrom": 1.769}}, "Ca": {"O": {"number": 6.333, "median_distance_angstrom": 2.434}}, "O": {"Al": {"number": 0.526, "median_distance_angstrom": 1.769}, "Ca": {"number": 0.696, "median_distance_angstrom": 2.434}, "Si": {"number": 1.406, "median_distance_angstrom": 1.626}}, "Si": {"O": {"number": 4.007, "median_distance_angstrom": 1.626}}}, "spectrum": {"note": "Near and below the gap it includes the defect states that so fast a quench leaves.", "photon_energy_ev": [5.7, 6.2, 6.7, 7.2, 7.7, 8.2, 8.7, 9.2, 9.7], "epsilon_2": [0.002, 0.009, 0.046, 0.112, 0.236, 0.448, 0.786, 1.166, 1.453]}, "notes_on_the_results": {"remarks": ["HSE06's highest filled and lowest empty levels at Γ, which may be a defect's, lie 5.62, 5.59, 6.02, 5.60 eV apart in the cells. It puts the six levels on each side of the gap 1.19 eV further apart, on average, than r²SCAN does.", "Tauc's line is fitted to the cells' mean r²SCAN spectrum of independent electrons, raised by that much, where α is 30,000 to 200,000 cm⁻¹. α first reaches 10,000 cm⁻¹ at 6.75 eV and 100,000 cm⁻¹ at 8.20 eV.", "The cells' own indices are 1.570, 1.557, 1.565, 1.558, and those cells' mean density is 2.590 g/cm³."]}, "run_times": ["melt and quench on the learned potential PET-MAD-S 1.6 (with VASP's single points, to correct its pressure), 6 runs (100 to 103 atoms): 8,034 to 9,471 s each on 4 vCPUs (AMD EPYC).", "r²SCAN+rVV10 relaxation in VASP, 6 runs (100 to 103 atoms): 300 to 933 s each on 16 vCPUs (AMD EPYC, Intel Xeon).", "r²SCAN response to a field in VASP, 4 runs (100 to 103 atoms): 1,012 to 2,782 s each on 16 vCPUs (AMD EPYC, Intel Xeon).", "r²SCAN+rVV10 force constants in VASP, 4 runs (100 to 103 atoms): 417 to 957 s each on 16 vCPUs (AMD EPYC, Intel Xeon).", "r²SCAN+rVV10 elastic constants in VASP, 6 runs (100 to 103 atoms): 834 to 1,342 s each on 16 vCPUs (AMD EPYC).", "HSE06 levels in VASP, 4 runs (100 to 103 atoms): 124 to 189 s each on 16 vCPUs (AMD EPYC, Intel Xeon).", "r²SCAN optical spectrum in VASP, 4 runs (100 to 103 atoms): 359 to 600 s each on 16 vCPUs (AMD EPYC, Intel Xeon).", "r²SCAN response to a field in VASP (again, by damped steps, as the Born charges had missed their sum rule), 2 runs (100 atoms): 1,764 to 2,499 s each on 16 vCPUs (AMD EPYC)."]}